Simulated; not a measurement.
{"formula": "Mg4Rh5Ga", "space_group": "P4/mmm", "property": "plasma frequency and Fermi velocity", "method": {"name": "r²SCAN", "program": "The DFT code and BoltzTraP2 26.3.1", "known_error": "In our tests on 28 metals, its plasma frequencies missed the measured ones by 13% in the median and were mostly too high, most of all in the magnets Fe and FeSn, at 1.7 and 2.6 times the measured."}, "notes": ["BoltzTraP2 interpolated the bands from 891 irreducible k-points. The sums over the Fermi surface are at 300 K, without spin–orbit coupling. The plasma frequency is Drude's, unscreened. All electrons are taken to have one mean free path λ, which isn't calculated. Correlations that make electrons heavier are left out."], "structure": {"cell": {"a": 3.063, "c": 15.418}, "sites": [["Mg", "2g", 0, 0, 0.1011], ["Mg", "2g", 0, 0, 0.3026], ["Rh", "1c", 0.5, 0.5, 0], ["Rh", "2h", 0.5, 0.5, 0.2022], ["Rh", "2h", 0.5, 0.5, 0.408], ["Ga", "1b", 0, 0, 0.5]], "relaxed_in": "r²SCAN", "starting_structure": "a calculated one from the Alexandria database"}, "values": {"plasma_frequency_eV": 6.12, "rms_fermi_velocity_1e5_m_per_s": 7.23, "resistivity_times_mean_free_path_1e-16_ohm_m2": 9.73, "lowest_plasma_frequency_eV": 4.95, "highest_plasma_frequency_eV": 6.63, "resistivity_times_mean_free_path_along_best_axis_1e-16_ohm_m2": 8.28, "resistivity_times_mean_free_path_along_worst_axis_1e-16_ohm_m2": 15.0}, "ground_state": {"method": "r²SCAN", "program": "dft", "energy_above_hull_meV_per_atom": 18, "magnetic_order": "none"}, "notes_on_the_results": {"notes": ["The plasma frequency is 6.63 eV in the ab plane and 4.95 along c, with a root mean square of 6.12. On their own k-mesh, these sums have 0.40 states per eV and atom at the Fermi level.", "The resistivity times λ is 8.28 × 10⁻¹⁶ Ω m² in the ab plane and 15.0 along c, with a harmonic mean of 9.73."]}, "run_times": {"this_property": ["r²SCAN single point with band energies (10 atoms, 324 k-points, bands at 63 k-points): 18 s on 4 vCPUs (AMD EPYC).", "r²SCAN single point with band energies, 6 runs (10 atoms, 324 k-points): from 8 s (bands at 144 k-points) to 18 s (bands at 891 k-points) on 16 vCPUs (AMD EPYC), summing to 78 s.", "BoltzTraP2, band interpolation and Boltzmann transport, 4 runs (10 atoms, 12 bands): from 11 s (63 irreducible k-points) to 17 s (891 irreducible k-points) on 4 vCPUs (AMD EPYC), summing to 52 s.", "Together these used 25 vCPU-minutes."]}}